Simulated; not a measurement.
{"formula": "MnRhTiO6", "space_group": "P-31c", "property": "band gap", "method": {"name": "HSE06, without phonons or spin–orbit coupling", "program": "dft", "known_error": "In our tests on 44 magnetic insulators of 3d metals, HSE06 missed the measured gap, mostly an edge of absorption, by 0.7 eV on average, and was usually too wide."}, "notes": ["The least direct gap is taken within one spin.", "An atomic sphere holds only a third to three quarters of a 4d or 5d ion's spin.", "The remaining notes are on the crystal's structure and ground state.", "r²SCAN+U can choose the wrong magnetic order, or give one to a crystal that really has none."], "caution": "Some of these results are doubtful; see the notes after them.", "structure": {"cell": {"a": 4.877, "c": 8.576}, "sites": [["Mn", "2b", 0, 0, 0], ["Rh", "2c", "1/3", "2/3", 0.25], ["Ti", "2d", "2/3", "1/3", 0.25], ["O", "12i", 0.0061, 0.3316, 0.6232]], "relaxed_in": "r²SCAN+U (U = 1.7 eV on Mn and 1.4 eV on Ti)", "starting_structure": "a calculated one from the Alexandria database"}, "values": {"band_gap_eV": 0.81, "gap_type": "indirect", "valence_top_at": "M", "conduction_bottom_at": "Γ", "least_direct_gap_eV": 1.0, "least_direct_gap_at": "Γ", "sizes_of_the_largest_moments_within_atomic_spheres_μB": {"Mn": 2.69, "Rh": 0.51}}, "ground_state": {"method": "r²SCAN+U", "program": "dft", "energy_above_hull_meV_per_atom": 128, "band_gap_eV": 0.0, "magnetic_order": "ferrimagnetic"}, "notes_on_the_results": {"notes": ["Both edges belong to the majority spin.", "HSE06 can hold up moments and open a false gap in a compound of a 4d or 5d metal that is really a metal, as many ruthenates and molybdates are.", "The structure was relaxed as a metal's, since r²SCAN+U leaves it no gap.", "The remaining notes are on the crystal's structure and ground state.", "The crystal comes out as a metal with its U, which suits insulators: a U favours moments, and an order of charges or orbitals that would open a gap can be missed.", "The ground state leaves out spin–orbit coupling, which is strong on Rh, and can change or remove the moments, and with them the order and any gap."]}, "run_times": {"this_property": ["HSE06 single point with band energies, 3 runs (18 atoms, 144 k-points, spin-polarised): from 80 s (bands at 3 k-points) to 4.1 min (bands at 8 k-points) on 16 vCPUs, summing to 8.1 min.", "PBEsol+U single point, 6 runs (18 atoms, 18 k-points, spin-polarised): 12 to 22 s each on 4 vCPUs (Intel Xeon), summing to 1.8 min.", "PBEsol+U search for the lowest filling of the orbitals (18 atoms, 18 k-points, spin-polarised, light settings): 26 s on 4 vCPUs (Intel Xeon).", "Together these used 2.3 vCPU-hours."]}}